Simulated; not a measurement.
{"material": "amorphous Hf₅₇Zr₂₇Si₁₆ oxynitride with 18% N", "family": "amorphous high-κ oxides", "design": {"base": "Hf", "second": "Zr", "second_percent": 27, "third": "Si", "third_percent": 16, "fourth": null, "fourth_percent": 0, "nitrogen": 18}, "nominal_atomic_percent": {"Hf": 20.11, "N": 11.65, "O": 53.07, "Si": 5.64, "Zr": 9.52}, "method": "One cell of this glass, which learned potentials quenched from the melt and DFT then relaxed. One cell's values scatter about the glass's. Springs kept the hot anions from pairing. So fast a quench leaves more disorder than a real glass has, and the composition may really crystallise or unmix. VASP then calculated the cells in r²SCAN+rVV10 at one k-point, without spin. A cell counts as relaxed if no force is over 0.15 eV/Å. A learned potential proposes how the ions follow a strain or a field, and directions in which it slides are pinned. That can leave one cell's modulus a fifth too high. The moduli are Voigt's averages, an upper bound. Neighbours are counted within 1.32 times the cation's usual distance to its three nearest anions, and their means are over the cations. The mean bond length averages each kind of bond's median. The formation energy is from the elements' crystals and molecules, whose runs had their own cutoff and k-meshes, with no correction. The electrons' responses are plain r²SCAN's. The spectrum is of independent electrons on a finer mesh, with the empty bands raised by HSE06's shift. Tauc's line is fitted where α is 30,000 to 200,000 per cm, and no gap is given where it ends well below the cells' lowest transitions. The index is at 633 nm, from ε∞ in a finite field, with that spectrum's dispersion.", "check_against_measurements": {"summary": "Against measurements on dense films and bulk glasses of oxides and oxynitrides, this method's mean error, and its root-mean-square error in a change, were: density 1% low and 5% (45 cases); Young's modulus 18% low and 21% (29 cases); index 1% high and 3% (34 cases); dielectric constant κ 3% low and 37% (76 cases); Tauc gap 13% low and 23% (31 cases, and 1 with no value). Over amorphous materials of all sorts, they were 1% high and 2% for 50 bond lengths, and 1% high and 13% for 53 coordination numbers. No formation energy or thermal conductivity was compared.", "properties": {"density": {"bar": "met", "least_change_taken_as_resolved": "12%"}, "Young's modulus": {"bar": "missed, with an error in a change of 21% (23% among films), against a bar of 11% and 64% for predicting no change", "least_change_taken_as_resolved": "26%"}, "refractive index": {"bar": "missed, with an error in a change of 4.1% among films, against a bar of 3.5% and 19% for predicting no change", "least_change_taken_as_resolved": "7%"}, "dielectric constant κ": {"bar": "missed, with an error in a change of 37% (45% among films), against a bar of 15% and 90% for predicting no change", "least_change_taken_as_resolved": "57%"}, "Tauc gap": {"bar": "missed, with an error in a change of 23%, against a bar of 9% and 39% for predicting no change", "least_change_taken_as_resolved": "26%"}, "mean bond length": {"bar": "missed, with an error in a change of 2.7% among films, against a bar of 2% and 22% for predicting no change", "least_change_taken_as_resolved": "4%"}, "mean coordination number": {"bar": "missed, with an error in a change of 13% (15% among films), against a bar of 10% and 69% for predicting no change", "least_change_taken_as_resolved": "17%"}}}, "atoms_in_the_cell": {"Hf": 21, "N": 12, "O": 56, "Si": 6, "Zr": 10}, "density_g_per_cm3": 7.498, "youngs_modulus_gpa": 143.344, "mean_coordination": 5.892, "mean_bond_length_angstrom": 2.077, "formation_energy_ev_per_atom": -3.205, "bulk_modulus_gpa": 122.323, "shear_modulus_gpa": 54.934, "failures": [], "structure_from_the_learned_potential": {"cubic_cell_side_angstrom": 10.949, "positions_angstrom": {"Hf": [[1.668, 6.531, 4.807], [0.569, 1.131, 9.472], [4.212, 2.864, 6.679], [5.882, 8.259, 5.67], [5.56, 5.562, 0.599], [5.67, 0.233, 8.198], [0.963, 4.356, 7.482], [4.07, 6.187, 6.987], [6.257, 4.696, 8.366], [6.816, 5.113, 4.848], [0.921, 1.5, 6.089], [2.977, 10.821, 0.474], [2.696, 9.605, 7.241], [8.692, 7.189, 10.751], [5.986, 0.425, 1.179], [0.128, 6.903, 1.959], [7.371, 2.726, 10.595], [8.964, 10.276, 5.78], [4.515, 8.5, 9.846], [8.865, 1.878, 7.879], [7.883, 1.851, 3.35]], "N": [[5.747, 1.283, 3.166], [6.422, 8.911, 9.037], [9.587, 5.621, 0.833], [6.176, 6.663, 7.216], [7.08, 6.052, 9.715], [5.357, 4.573, 3.309], [8.757, 7.633, 8.673], [2.669, 5.343, 3.324], [4.319, 1.567, 0.868], [7.206, 6.81, 1.312], [7.683, 0.21, 7.515], [4.191, 6.774, 5.014]], "O": [[8.841, 9.319, 10.914], [4.814, 9.838, 6.584], [9.504, 0.682, 9.377], [9.94, 0.007, 1.939], [9.59, 8.262, 2.123], [4.489, 6.611, 10.334], [1.792, 3.93, 9.511], [0.018, 5.804, 3.666], [7.234, 2.978, 8.301], [10.834, 5.57, 8.796], [1.341, 0.191, 7.697], [0.19, 2.309, 0.268], [9.975, 9.46, 7.466], [2.274, 2.709, 7.039], [4.633, 6.872, 2.184], [0.134, 6.139, 6.24], [8.354, 5.27, 3.303], [1.158, 5.239, 1.038], [0.211, 3.46, 5.748], [7.412, 9.82, 1.97], [2.432, 1.346, 10.152], [2.004, 2.945, 2.308], [8.069, 0.231, 4.3], [2.643, 8.713, 10.883], [1.439, 7.964, 3.142], [6.534, 0.804, 10.083], [1.814, 8.374, 5.814], [3.64, 7.844, 7.997], [8.518, 5.274, 5.967], [3.733, 2.225, 4.685], [4.195, 4.524, 8.284], [10.859, 2.62, 8.187], [3.69, 4.313, 0.996], [9.875, 1.173, 6.27], [7.736, 3.246, 4.726], [6.7, 7.144, 4.111], [5.623, 3.827, 10.243], [5.297, 9.431, 3.995], [7.698, 1.603, 1.282], [3.846, 10.276, 8.995], [4.868, 9.666, 0.768], [4.522, 1.959, 8.521], [1.197, 8.405, 8.619], [0.825, 10.303, 10.484], [7.244, 4.177, 1.153], [10.521, 9.55, 4.738], [9.83, 2.755, 3.108], [2.694, 10.781, 5.433], [9.07, 3.404, 9.974], [0.133, 7.697, 10.913], [5.484, 1.313, 6.362], [7.699, 8.77, 6.015], [0.769, 0.969, 4.174], [2.418, 5.255, 6.362], [1.949, 10.844, 2.16], [5.541, 4.337, 6.269]], "Si": [[2.297, 4.511, 1.918], [9.019, 9.693, 1.573], [8.159, 5.396, 1.733], [4.26, 5.894, 3.516], [7.047, 7.352, 8.527], [1.157, 8.73, 10.222]], "Zr": [[10.539, 7.476, 7.652], [10.819, 4.283, 10.479], [4.332, 2.774, 2.788], [8.492, 9.832, 8.884], [9.752, 4.45, 4.677], [0.299, 1.591, 2.261], [1.341, 9.819, 4.072], [3.594, 3.015, 10.064], [4.74, 0.328, 4.809], [6.163, 8.211, 2.517]]}}, "structure_relaxed_by_dft": {"cubic_cell_side_angstrom": 10.928, "positions_angstrom": {"Hf": [[1.67, 6.519, 4.802], [0.55, 1.133, 9.451], [4.207, 2.873, 6.667], [5.871, 8.261, 5.672], [5.553, 5.535, 0.598], [5.656, 0.234, 8.18], [0.961, 4.344, 7.463], [4.07, 6.168, 6.98], [6.266, 4.69, 8.358], [6.815, 5.13, 4.858], [0.941, 1.485, 6.072], [2.975, 10.794, 0.438], [2.677, 9.587, 7.242], [8.703, 7.185, 10.737], [5.981, 0.41, 1.153], [0.147, 6.88, 1.965], [7.373, 2.715, 10.577], [8.964, 10.244, 5.756], [4.499, 8.462, 9.83], [8.844, 1.889, 7.827], [7.854, 1.85, 3.347]], "N": [[5.729, 1.286, 3.147], [6.403, 8.912, 9.026], [9.58, 5.602, 0.858], [6.166, 6.666, 7.203], [7.053, 6.062, 9.717], [5.374, 4.566, 3.304], [8.74, 7.623, 8.655], [2.672, 5.312, 3.326], [4.321, 1.565, 0.839], [7.197, 6.802, 1.322], [7.67, 0.207, 7.482], [4.172, 6.762, 5.003]], "O": [[8.824, 9.311, 10.893], [4.799, 9.832, 6.588], [9.463, 0.71, 9.351], [9.905, 0.018, 1.944], [9.586, 8.242, 2.109], [4.465, 6.574, 10.314], [1.785, 3.926, 9.483], [0.029, 5.772, 3.655], [7.201, 2.956, 8.276], [10.807, 5.569, 8.772], [1.327, 0.193, 7.695], [0.169, 2.324, 0.261], [9.972, 9.448, 7.444], [2.274, 2.703, 7.031], [4.612, 6.847, 2.168], [0.136, 6.11, 6.211], [8.335, 5.277, 3.321], [1.178, 5.247, 1.025], [0.22, 3.438, 5.732], [7.397, 9.798, 1.978], [2.406, 1.362, 10.141], [1.994, 2.931, 2.288], [8.003, 0.23, 4.315], [2.628, 8.671, 10.874], [1.457, 7.934, 3.139], [6.534, 0.785, 10.059], [1.809, 8.36, 5.813], [3.647, 7.837, 7.98], [8.502, 5.229, 6.006], [3.726, 2.23, 4.683], [4.192, 4.501, 8.271], [10.837, 2.613, 8.154], [3.694, 4.296, 0.999], [9.872, 1.151, 6.24], [7.728, 3.245, 4.728], [6.664, 7.14, 4.11], [5.637, 3.811, 10.222], [5.271, 9.42, 3.994], [7.683, 1.597, 1.286], [3.815, 10.258, 9.019], [4.865, 9.625, 0.774], [4.501, 1.947, 8.505], [1.198, 8.387, 8.598], [0.822, 10.282, 10.456], [7.244, 4.167, 1.156], [10.51, 9.534, 4.689], [9.805, 2.757, 3.108], [2.672, 10.782, 5.451], [9.045, 3.43, 9.92], [0.109, 7.665, 10.88], [5.482, 1.321, 6.354], [7.699, 8.737, 6.009], [0.776, 0.968, 4.148], [2.422, 5.231, 6.357], [1.952, 10.809, 2.136], [5.521, 4.362, 6.271]], "Si": [[2.297, 4.501, 1.915], [9.0, 9.673, 1.574], [8.147, 5.394, 1.747], [4.259, 5.875, 3.509], [7.031, 7.355, 8.522], [1.146, 8.702, 10.204]], "Zr": [[10.517, 7.449, 7.631], [10.803, 4.288, 10.46], [4.324, 2.779, 2.781], [8.478, 9.828, 8.856], [9.734, 4.418, 4.668], [0.296, 1.594, 2.252], [1.36, 9.806, 4.045], [3.594, 3.008, 10.04], [4.734, 0.339, 4.807], [6.116, 8.205, 2.496]]}}, "run_times": ["melt and quench on the learned potential PET-MAD-S 1.6 (with VASP's single points, to correct its pressure), 6 runs (102 to 105 atoms): 4,093 to 10,891 s each on 4 vCPUs (AMD EPYC, Intel Xeon).", "r²SCAN+rVV10 relaxation in VASP, 6 runs (102 to 105 atoms): 217 to 1,092 s each on 16 vCPUs (AMD EPYC, Intel Xeon).", "r²SCAN response to a field in VASP, 4 runs (102 atoms): 1,118 to 1,822 s each on 16 vCPUs (AMD EPYC).", "r²SCAN+rVV10 force constants in VASP, 4 runs (102 atoms): 279 to 1,154 s each on 16 vCPUs (AMD EPYC).", "r²SCAN+rVV10 elastic constants in VASP, 6 runs (102 to 105 atoms): 766 to 1,476 s each on 16 vCPUs (AMD EPYC, Intel Xeon).", "HSE06 levels in VASP, 4 runs (102 atoms): 190 to 318 s each on 16 vCPUs (AMD EPYC, Intel Xeon).", "r²SCAN optical spectrum in VASP, 4 runs (102 atoms): 424 to 794 s each on 16 vCPUs (AMD EPYC, Intel Xeon)."]}